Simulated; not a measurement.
{"series": "Ir adatoms at steps of Ti", "what_changes": "the step", "about": "These values are gathered from the members' own records, and the series may have further members that aren't given here. A pair of members is compared in the methods that have both. The methods disagree on it if two put it in opposite orders, each by more than any stated margin, and it's otherwise too close to tell if one is within that margin. Signs are counted likewise. A percentage is null where the mean size is within the margin. Agreement between methods doesn't show that they're right.", "quantities": [{"quantity": "barrier for hopping along the step's foot, in eV", "methods_and_checks": ["Plane-wave PAW in the DFT code. Sites and paths were searched on a learned potential that was corrected to each member's first method, and were converged in every semilocal one, while any hybrid's values are single points. The steps lie only four to six rows apart, and wider terraces weren't tried. That, the slab's thinness and its k-mesh can each move a small value by a large part of itself. A barrier for hopping is the highest saddle on the lowest route that was found from the adatom's lowest site to a copy of it, less that site's energy. Against 5 measured barriers along steps, r²SCAN+rVV10's median error is 35% (0.27 eV), and against 10 measured Ehrlich–Schwoebel barriers it is 0.15 eV (120% of their mean size), with 0.68 eV the worst. PBEsol's are 39% and 136%, and RPBE's 30% and 98%. Always guessing the median measured value would err by 18% and 0.05 eV (44%), so both miss our marks. It was noticed afterwards that one measured descent probably counts from a trap at the step's brink. Counted so, r²SCAN+rVV10's median error falls to 0.10 eV (85%), which still misses. Real steps have kinks, at which descent can be easier."], "members": [{"member": "a B step (with a triangular microfacet) of Ti(0001)", "r²SCAN+rVV10": 0.158, "RPBE": 0.121}, {"member": "an A step (with a square microfacet) of Ti(0001)", "note": "Its own record lists a doubt, and the adatom is only metastable on the surface.", "RPBE": 0.504}]}, {"quantity": "Ehrlich–Schwoebel barrier, by a hop, in eV"}, {"quantity": "Ehrlich–Schwoebel barrier, by exchange, in eV"}, {"quantity": "energy at the step's foot, from the terrace, in eV", "methods_and_checks": ["Plane-wave PAW in the DFT code. Sites and paths were searched on a learned potential that was corrected to each member's first method, and were converged in every semilocal one, while any hybrid's values are single points. The steps lie only four to six rows apart, and wider terraces weren't tried. That, the slab's thinness and its k-mesh can each move a small value by a large part of itself. It is negative where the step's foot binds the adatom more strongly than the terrace does. It wasn't checked against measurements."], "members": [{"member": "a B step (with a triangular microfacet) of Ti(0001)", "RPBE": -0.39}, {"member": "an A step (with a square microfacet) of Ti(0001)", "note": "Its own record lists a doubt, and the adatom is only metastable on the surface.", "RPBE": -0.601}], "agreement": {"margin": 0.02}}, {"quantity": "adsorption energy at the step's foot, in eV", "methods_and_checks": ["Plane-wave PAW in the DFT code. Sites and paths were searched on a learned potential that was corrected to each member's first method, and were converged in every semilocal one, while any hybrid's values are single points. The steps lie only four to six rows apart, and wider terraces weren't tried. That, the slab's thinness and its k-mesh can each move a small value by a large part of itself. An adsorption energy is from the clean slab and the free atom, and is negative where the atom binds. Against 26 measured adsorption energies of metal atoms, nearly all on metals, r²SCAN+rVV10's median error is 26% (0.53 eV; always guessing the measured median gives 15%), and it binds too strongly in 21. That misses our mark of 10%."], "members": [{"member": "a B step (with a triangular microfacet) of Ti(0001)", "r²SCAN+rVV10": -8.955, "RPBE": -8.055}, {"member": "an A step (with a square microfacet) of Ti(0001)", "note": "Its own record lists a doubt, and the adatom is only metastable on the surface.", "RPBE": -8.234}], "agreement": {"margin": 0.02, "all methods": {"on_each_member's_sign": {"agree": 2, "disagree": 0}, "on_each_pair's_order": {"agree": 0, "disagree": 0, "too_close_to_tell": 1}}}}]}